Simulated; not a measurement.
{"formula": "Y2BiTeO8", "space_group": "Cmmm", "property": "Bader charges", "method": {"name": "r²SCAN, with Bader's analysis of the density", "program": "our DFT code", "known_error": "In our tests on over 100 crystals, our DFT code's and VASP's mean charges of an element differed by 0.01 e in the median, and by about 0.3 e at most, in perchlorates, where our DFT code's match a calculation with all the electrons."}, "notes": ["Sites are numbered by element in the order of the structure's list, and are given only where an element's atoms differ by 0.05 e or more.", "A Bader charge is not an oxidation state: in a salt it's usually smaller, and in an alloy it also counts how the atoms share the space.", "Our own script averages the atoms' charges, and gives any maximum of the density on a bond between two like atoms of a non-metal or metalloid to those atoms.", "Electrons between the atoms, as in an electride, count as an atom's unless the density has a maximum there.", "The values leave out spin–orbit coupling.", "The remaining notes are on the crystal's structure and ground state.", "By the formula's charges, its Bi or Te has a partly filled s shell, so in the real crystal those ions may split into two valences and open a gap. In our tests BaBiO₃, SrBiO₃ and BiO₂ were metals with one Bi site, but had gaps in lower forms with two."], "structure": {"cell": {"a": 6.91, "b": 7.159, "c": 6.846}, "sites": [["Y", "4k", 0, 0, 0.2587], ["Bi", "2b", 0.5, 0, 0], ["Te", "2c", 0.5, 0, 0.5], ["O", "4g", 0.1915, 0, 0], ["O", "4h", 0.2228, 0, 0.5], ["O", "8n", 0, 0.3183, 0.2866]], "relaxed_in": "r²SCAN", "starting_structure": "a calculated one from the Alexandria database"}, "values": {"mean_charges_e": {"Y": 2.28, "Bi": 2.21, "Te": 3.43, "O": -1.28}, "charges_of_unlike_sites_e": {"O1": -1.25, "O2": -1.32, "O3": -1.27}, "mean_basin_volumes_Å3": {"Y": 12.4, "Bi": 16.6, "Te": 8.7, "O": 14.9}}, "ground_state": {"method": "r²SCAN", "program": "our DFT code", "energy_above_hull_meV_per_atom": 114, "magnetic_order": "none"}, "notes_on_the_results": {"notes": ["The remaining notes are on the crystal's structure and ground state.", "The ground state's Fermi level lies about 0.6 eV below a gap of about 2.2 eV, with 1 hole between them for every 12 atoms."]}, "run_times": {"this_property": ["Our DFT code, r²SCAN single point with Bader charges (12 atoms, 500 k-points): 39 s on 4 vCPUs (Intel Xeon)."]}}